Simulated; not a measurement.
{"formula": "SmCd", "space_group": "Pm-3m", "property": "magnetic moments under pressure", "method": {"name": "r²SCAN, from cells of slightly less and more volume with the shape and atoms relaxed, at 0 K", "program": "our DFT code", "known_error": "In our tests of r²SCAN on three strongly magnetic metals, the net moment's fall with pressure was within 12% of the measured one in two of them, but three times too small in YFe₂, and in 29 crystals whose d ln m/d ln V was 1 or more, another meta-GGA found no magnetic order in half, and typically differed by a factor of two in the rest; none of those tests used our PAW files with 4f in the core."}, "notes": ["The remaining notes are on the crystal's structure and ground state.", "Sm is calculated as trivalent, with its 4f electrons held in the core, so their moment and levels are left out. Its PAW file is pslibrary's, regenerated with an added f projector that was set by agreement with VASP."], "caution": "The crystal's structure or ground state is in some doubt; see the notes after the results.", "values": {"log_moment_slope_with_log_volume": -0.85, "hydrostatic_bulk_modulus_GPa": 55.7}, "structure": {"cell": {"a": 3.792}, "sites": [["Sm", "1a", 0, 0, 0], ["Cd", "1b", 0.5, 0.5, 0.5]], "relaxed_in": "r²SCAN", "starting_structure": "a measured one from the Crystallography Open Database"}, "ground_state": {"method": "r²SCAN", "program": "our DFT code", "energy_above_hull_meV_per_atom": 0, "magnetic_order_without_4f_moments": "ferromagnetic"}, "notes_on_the_results": {"notes": ["With 2% less and more volume (steps of 0.02 in ln V), and the shape and atoms relaxed, in the same magnetic order, the pressure changes by +1.16 and −1.07 GPa, which is a bulk modulus of 55.7 GPa.", "The integral of the spin density's size, which is 0.25 μB per atom, changes by +1.46% when squeezed and by −1.94% when stretched, so d ln m/d ln V is −0.85. The net moment changes by +0.007 and −0.010 μB per formula unit.", "The remaining notes are on the crystal's structure and ground state.", "DFT often gives a metal weak moments, outside its 4f shells, that the real one lacks, so this one's may not be real."]}, "run_times": {"this_property": ["Our DFT code, r²SCAN relaxation in a fixed cell, 3 runs (2 atoms, 4,000 k-points, spin-polarised, 1 step): 12 to 20 s each on 4 vCPUs (AMD EPYC), summing to 51 s."]}}